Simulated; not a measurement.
{"formula": "La7Zn3", "space_group": "C2/m", "property": "plasma frequency and Fermi velocity", "method": {"name": "r²SCAN", "program": "The DFT code and BoltzTraP2 26.3.1", "known_error": "In our tests on 28 metals, its plasma frequencies missed the measured ones by 13% in the median and were mostly too high, most of all in the magnets Fe and FeSn, at 1.7 and 2.6 times the measured."}, "notes": ["BoltzTraP2 interpolated the bands from 1504 irreducible k-points. The sums over the Fermi surface are at 300 K, without spin–orbit coupling. The plasma frequency is Drude's, unscreened. All electrons are taken to have one mean free path λ, which isn't calculated. Correlations that make electrons heavier are left out."], "values": {"plasma_frequency_eV": 2.31, "rms_fermi_velocity_1e5_m_per_s": 2.57, "resistivity_times_mean_free_path_1e-16_ohm_m2": 25.0, "lowest_plasma_frequency_eV": 1.92, "highest_plasma_frequency_eV": 2.58, "resistivity_times_mean_free_path_along_best_axis_1e-16_ohm_m2": 20.6, "resistivity_times_mean_free_path_along_worst_axis_1e-16_ohm_m2": 34.6}, "structure": {"cell": {"a": 17.248, "b": 5.3, "c": 6.916, "beta": 106.06}, "sites": [["La", "2a", 0, 0, 0], ["La", "4i", 0.1933, 0, 0.6407], ["La", "4i", 0.3536, 0, 0.066], ["La", "4i", 0.4226, 0, 0.634], ["Zn", "2c", 0, 0, 0.5], ["Zn", "4i", 0.1911, 0, 0.1921]], "relaxed_in": "r²SCAN", "starting_structure": "a calculated one from the Alexandria database"}, "ground_state": {"method": "r²SCAN", "program": "dft", "energy_above_hull_meV_per_atom": 29, "magnetic_order": "none"}, "notes_on_the_results": {"notes": ["The plasma frequency is 2.58 eV along b, 2.38 at 4° from [10−1] and 1.92 at 23° from the normal to the ab plane, with a root mean square of 2.31. On their own k-mesh, these sums have 0.94 states per eV and atom at the Fermi level.", "The resistivity times λ is 20.6 × 10⁻¹⁶ Ω m² along b, 23.6 at 19° from a and 34.6 at 19° from the normal to the ab plane, with a harmonic mean of 25.0."]}, "run_times": {"this_property": ["r²SCAN single point with band energies, 7 runs (10 atoms, 160 k-points): from 17 s (bands at 72 k-points) to 80 s (bands at 1,504 k-points) on 16 vCPUs (AMD EPYC), summing to 4.1 min.", "BoltzTraP2, band interpolation and Boltzmann transport, 4 runs (10 atoms, 10 bands): from 3 s (72 irreducible k-points) to 15 s (1,504 irreducible k-points) on 4 vCPUs (AMD EPYC), summing to 27 s.", "Together these used 68 vCPU-minutes."]}}